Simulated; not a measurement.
{"formula": "Zr2Pt2InBi", "space_group": "I-42d", "property": "relaxed structure and formation energy", "method": {"name": "r²SCAN", "program": "dft", "known_error": "On alloys and other crystals with few anions or none in our tests, it missed measured formation enthalpies by 0.05 eV per atom and volumes by 1.5% on average. Its competing phases and elements may have used one too. Put on one zero, their energies agreed within 0.13 meV per atom in nine of ten, but about one magnetic run in fifty ended in another state."}, "notes": ["A learned potential took the relaxation's first steps, and DFT finished it. No distortion of lower symmetry was looked for, except any that an order of spins or orbitals brings, so the crystal may be unstable against one.", "The values with spin–orbit coupling rest on a further run, with no atom moved. All the others leave it out. In our tests on four compounds of Pb, formation energies lay 0.12 eV per atom below measured enthalpies on average without the coupling, and 0.03 below with it.", "The hull is built from a list of measured and predicted phases of these elements, in the same method. Most of those were relaxed by a learned potential and then loosely by DFT, which in a few left the potential's cell as it was.", "In our tests the cohesive energies of 22 transition metals missed by 0.4 eV per atom on average, and a compound carries its elements' errors in proportion.", "Without spin–orbit coupling, which lowers free atoms of Tl, Pb, Bi and Po, the cohesive energy is too high.", "Our list of phases has no other structure of this formula, so none was compared.", "Its two gaps alone don't show whether spin–orbit coupling has inverted the bands.", "Without spin–orbit coupling, the gap in r²SCAN of a compound of Pb, Bi or Po can be far wider than the real one, as it is in PbTe and Bi₂Te₃.", "With spin–orbit coupling a gap in r²SCAN is usually too narrow, unless the bands are inverted, so it needn't be nearer the real one than the gap without."], "structure": {"cell": {"a": 6.439, "c": 12.91}, "sites": [["Zr", "8c", 0, 0, 0.2448], ["Pt", "8d", 0.2449, 0.25, 0.125], ["In", "4a", 0, 0, 0], ["Bi", "4b", 0, 0, 0.5]], "relaxed_in": "r²SCAN", "before_relaxation": {"source": "a calculated one from the Open Quantum Materials Database", "space_group": "I-42d", "cell": {"a": 6.473, "c": 12.975}, "sites": [["Zr", "8c", 0, 0, 0.2451], ["Pt", "8d", 0.2456, 0.25, 0.125], ["In", "4a", 0, 0, 0], ["Bi", "4b", 0, 0, 0.5]]}}, "values": {"formation_energy_eV_per_atom": -0.974, "energy_above_hull_meV_per_atom": 0, "cohesive_energy_eV_per_atom": 5.54, "band_gap_eV": 1.01, "gap_is_direct": true, "least_direct_gap_eV": 1.01, "density_g_per_cm3": 11.12, "volume_Å3_per_atom": 22.3, "magnetic_order": "none", "formation_energy_with_spin_orbit_eV_per_atom": -0.944, "band_gap_with_spin_orbit_eV": 0.88, "least_direct_gap_with_spin_orbit_eV": 0.88, "dimensions_of_bonding": 3, "is_polar": false, "nearest_neighbours_Å": {"Zr–Pt": 2.73, "Pt–In": 2.77, "Pt–Bi": 2.81}, "neighbours": {"Zr": "4 Pt (2 at 2.73 and 2 at 2.85 Å), 3 In (1 at 3.16 and 2 at 3.22 Å) and 3 Bi (2 at 3.22 and 1 at 3.29 Å)", "Pt": "4 Zr (2 at 2.73 and 2 at 2.85 Å), 2 In at 2.77 Å and 2 Bi at 2.81 Å", "In": "4 Pt at 2.77 Å and 6 Zr (2 at 3.16 and 4 at 3.22 Å)", "Bi": "4 Pt at 2.81 Å and 6 Zr (4 at 3.22 and 2 at 3.29 Å)"}, "lowest_mixture_of_other_formulas": [{"formula": "Zr2Pt2In", "space_group": "P4_2/mnm", "share_of_atoms": 0.833, "formation_energy_eV_per_atom": -1.063, "structure_is_from": "our own calculations"}, {"formula": "Bi", "share_of_atoms": 0.167}], "energy_above_that_mixture_meV_per_atom": -88}, "notes_on_the_results": {"notes": ["The formation energy is relative to ω-Zr (lower in r²SCAN than its usual form), fcc Pt, tetragonal In and rhombohedral Bi.", "The relaxed crystal is itself among the listed phases, one from OQMD.", "No moments survive from a start with parallel spins.", "The band gap is direct, at Γ."]}, "run_times": {"relaxation_and_ground_state": ["The learned potential PET-MAD, first guess at the structure, which DFT may not use (12 atoms): 12 s on 4 vCPUs (Intel Xeon).", "r²SCAN single point, 3 runs (12 atoms): from 9 s (3×3×3 k-mesh) to 14 s (147 k-points) on 4 vCPUs (AMD EPYC), summing to 34 s.", "r²SCAN relaxation (12 atoms, 32 k-points, 6 steps): 12 s on 4 vCPUs (AMD EPYC).", "r²SCAN single point with band energies, 2 runs (12 atoms, 32 k-points): 12 s (bands at 6 k-points) and 25 s (bands at 39 k-points) on 4 vCPUs (AMD EPYC).", "r²SCAN+SOC single point with band energies, 2 runs (12 atoms, 3×3×3 k-mesh): 14 s (with a search for the band edges over many further k-points) and 16 s (bands at 10 k-points) on 16 vCPUs (AMD EPYC).", "Together these used 14 vCPU-minutes."]}}